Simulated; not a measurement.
{"formula": "ThB4O8", "space_group": "C2/c", "property": "lattice thermal conductivity", "of": {"temperature_K": 300}, "method": {"name": "the phonons' Boltzmann equation with three-phonon, four-phonon and isotope scattering, and wave-like tunnelling between branches, on forces from r²SCAN", "program": "The DFT code, phono3py 4.13 and FourPhonon 1.3, with our own scripts for the force constants", "known_error": "In our test of r²SCAN near 300 K on 44 crystals that are bonded in three dimensions, it lay typically 13% above single crystals' measured values and 50% above polycrystals', and one in ten was off by a factor of 2."}, "notes": ["The conductivity is a mean over directions, for the perfect lattice as it is at 0 K, whether or not that survives to this temperature.", "The force constants were fitted to the forces in 70 randomly displaced supercells, with Born charges found by perturbation theory with r²SCAN.", "The strongest bonds set the cubic forces' share, which says little of a loosely held atom.", "The carriers' medians are weighted by the heat that each mode carries, and that of the free path needn't be the product of the other two. These medians follow whichever modes still carry the heat, so more scattering can raise them.", "Branches are counted from the lowest at each wavevector.", "The phonons' mesh has 210 wavevectors, and a listed mode's share of the heat is that of all its equivalent wavevectors together. The modes nearest Γ also stand for the longer waves that the mesh misses, so their shares, and those of the lowest frequencies, depend on the mesh.", "Tunnelling between branches is in the conductivity, and is left out of the shares of the heat and of the medians.", "The crystal is taken as perfectly ordered, and any mixing of its elements on one kind of site, as in a solid solution, would usually lower the conductivity, and greatly if their masses differ widely.", "Wavevectors q are in the reciprocal axes of the conventional cell.", "The vibrations are calculated without spin–orbit coupling, which can shift them with such heavy atoms.", "The remaining notes are on the crystal's structure and ground state.", "The gap in r²SCAN is typically 20 to 30% too narrow, by our tests."], "values": {"conductivity_W_per_m_K": 11, "conductivity_by_axis_W_per_m_K": {"a": 9.9, "b": 11, "c": 12}, "isotopically_pure_conductivity_W_per_m_K": 11, "conductivity_in_100_nm_grains_W_per_m_K": 7.0, "conductivity_by_axis_within_one_100_nm_grain_W_per_m_K": {"a": 5.3, "b": 7.8, "c": 8.0}, "frequency_below_which_heat_is_carried_in_100_nm_grains_cm-1": {"50%": 172, "90%": 507}, "percent_of_heat_by_the_lowest_three_branches_in_100_nm_grains": 34, "lattice_thermal_diffusivity_mm2_per_s": 4.3, "isochoric_heat_capacity_MJ_per_m3_K": 2.5, "heat_carriers": {"median_free_path_nm": 40, "median_speed_km_per_s": 3.1, "median_lifetime_ps": 14, "percent_of_heat_capacity_that_carries_half_the_heat": 1.1}, "frequency_below_which_heat_is_carried_cm-1": {"50%": 81, "90%": 414}, "percent_of_heat_by_frequency_cm-1": {"0 to 100": 56, "100 to 200": 14, "200 to 300": 13, "300 to 400": 7, "400 to 500": 4, "500 to 600": 2, "over 600": 5}, "percent_of_heat_by_branch": {"1": 19, "2": 19, "3": 16, "4": 2, "5": 6, "6": 2, "7 to 78": 35}, "modes_that_carry_the_most_heat": [{"branch": 3, "at": "q = (1/3, 0, 0)", "equivalent_wavevectors": 2, "frequency_cm-1": 59, "speed_km_per_s": 7.0, "lifetime_ps": 64, "percent_of_heat": 7.1}, {"branch": 1, "at": "q = (1/3, 0, −1/5)", "equivalent_wavevectors": 2, "frequency_cm-1": 35, "speed_km_per_s": 3.4, "lifetime_ps": 96, "percent_of_heat": 3.3}, {"branch": 1, "at": "q = (0, 1/7, 0)", "equivalent_wavevectors": 2, "frequency_cm-1": 42, "speed_km_per_s": 3.2, "lifetime_ps": 73, "percent_of_heat": 3.0}, {"branch": 2, "at": "q = (1/3, 1/7, 0)", "equivalent_wavevectors": 4, "frequency_cm-1": 59, "speed_km_per_s": 3.2, "lifetime_ps": 41, "percent_of_heat": 2.5}, {"branch": 2, "at": "q = (1/3, 0, 0)", "equivalent_wavevectors": 2, "frequency_cm-1": 35, "speed_km_per_s": 4.9, "lifetime_ps": 44, "percent_of_heat": 2.4}, {"branch": 2, "at": "q = (0, 0, 1/5)", "equivalent_wavevectors": 2, "frequency_cm-1": 52, "speed_km_per_s": 5.0, "lifetime_ps": 31, "percent_of_heat": 2.3}, {"branch": 2, "at": "q = (2/3, 0, −1/5)", "equivalent_wavevectors": 2, "frequency_cm-1": 65, "speed_km_per_s": 4.9, "lifetime_ps": 42, "percent_of_heat": 2.2}, {"branch": 1, "at": "q = (1/3, 1/7, 0)", "equivalent_wavevectors": 4, "frequency_cm-1": 53, "speed_km_per_s": 3.5, "lifetime_ps": 29, "percent_of_heat": 2.2}], "heat_capacity_weighted_anharmonic_linewidth_percent_of_frequency": 0.8, "cubic_forces_at_classical_thermal_displacements_percent_of_harmonic": 10, "four_phonon_percent_of_heat_carrying_phonons_scattering": 5, "tunnelling_percent_of_conductivity": 4}, "structure": {"cell": {"a": 16.124, "b": 4.202, "c": 7.317, "beta": 114.66}, "sites": [["Th", "4e", 0, 0.1904, 0.25], ["B", "8f", 0.1413, 0.3104, 0.9924], ["B", "8f", 0.196, 0.1977, 0.7046], ["O", "8f", 0.0523, 0.237, 0.9873], ["O", "8f", 0.133, 0.1973, 0.798], ["O", "8f", 0.1572, 0.3504, 0.5109], ["O", "8f", 0.2161, 0.1444, 0.1676]], "relaxed_in": "r²SCAN", "starting_structure": "a calculated one from the Materials Project"}, "ground_state": {"method": "r²SCAN", "program": "dft", "energy_above_hull_meV_per_atom": 0, "magnetic_order": "none"}, "notes_on_the_results": {"notes": ["The conductivity would be 6% higher without four-phonon scattering, and 1% lower in the relaxation-time approximation.", "Our own correction for the longest sound waves, which phono3py's mesh samples poorly, gives 14% of the conductivity.", "The grains' walls are taken to scatter every phonon. The conductivity in grains includes 0.49 W/(m K) of tunnelling, which was calculated again with the walls' scattering added to the modes' widths. The values by axis within one grain include tunnelling.", "Tunnelling isn't calculated again for the mean values without four-phonon scattering and with one isotope of each element, but is held at 0.48 W/(m K).", "By the fitted force constants, the lowest optical mode at Γ is 84 cm⁻¹, moving the atoms mostly along b, with 99% of its kinetic energy on Th; and the lowest mode of the waves that double the cell, at q = (1, 0, 1/2), is 68 cm⁻¹, moving the atoms mostly along b, with 90% of its kinetic energy on Th. A mode can be low because its atoms are heavy, so these shares needn't show which atom is held most loosely.", "A separate calculation of its harmonic spectrum, by frozen waves, found no imaginary mode at its own wavevectors."]}, "run_times": {"this_property": ["Drawing of randomly displaced supercells: 3 s on 4 vCPUs (AMD EPYC).", "r²SCAN single point, 74 runs: from 7 s (78 atoms, 2×2×2 k-mesh) to 24 s (130 atoms, 2×2×2 k-mesh) on 16 vCPUs (AMD EPYC), summing to 16 min.", "r²SCAN DFPT permittivity and Born charges with their ground state (26 atoms, 48 k-points, further k-points of its own for the field's response): 15 s on 16 vCPUs (AMD EPYC).", "phono3py and FourPhonon, phonon Boltzmann transport with three-phonon scattering and randomly sampled four-phonon processes, after a fit of force constants to given forces (26 atoms, 210 three-phonon q-points): 8.3 min on 16 vCPUs (AMD EPYC).", "Together these used 6.5 vCPU-hours."]}}